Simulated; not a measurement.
{"formula": "Mg2TeSe", "space_group": "I-42d", "property": "large polarons", "method": {"name": "r²SCAN+rVV10, by Fröhlich's model and Feynman's solution of it, from the band masses, the Born charges and the vibrations at Γ, with the response to a field in r²SCAN", "program": "dft", "known_error": "In our tests on six simple semiconductors and halides, the electrons' coupling lay within 20% of the value that follows from measurements in five (listed by Devreese, arXiv:cond-mat/0004497) and was half of it in CuCl (whose measured phonon we took from memory), and holes, edges of d or f bands and compounds of Pb, Bi or Po weren't tested."}, "notes": ["Spin–orbit coupling is left out. Where an edge is made of the levels of Te or Se, other than s levels, it can change that carrier's mass severalfold, and the other values change with the mass.", "Masses are in electron masses, at the polar phonons' energy from each band edge, and α is the Fröhlich coupling. The model leaves out short-range forces, which can trap a carrier whatever its α.", "The remaining notes are on the crystal's structure and ground state.", "The gap in r²SCAN+rVV10 is typically 20 to 30% too narrow, by our tests.", "With spin–orbit coupling a gap in r²SCAN+rVV10 is usually too narrow, so it needn't be nearer the real one than the gap without."], "values": {"electron_frohlich_coupling": 0.602, "electron_polaron_binding_meV": 24, "electron_polaron_mass_m_e": 0.23, "hole_frohlich_coupling": 1.46, "hole_polaron_binding_meV": 58, "hole_polaron_mass_m_e": 1.7, "mean_longitudinal_polar_phonon_meV": 39}, "structure": {"cell": {"a": 6.189, "c": 12.314}, "sites": [["Mg", "8d", 0.2773, 0.25, 0.125], ["Te", "4a", 0, 0, 0], ["Se", "4b", 0, 0, 0.5]], "relaxed_in": "r²SCAN+rVV10", "starting_structure": "a calculated one from the Alexandria database"}, "ground_state": {"method": "r²SCAN+rVV10", "program": "dft", "energy_above_hull_meV_per_atom": 22, "magnetic_order": "none"}, "notes_on_the_results": {"notes": ["ε∞ is 4.67 and ε₀ is 7.04, and 1/ε∞ − 1/ε₀, as a mean over directions, is 0.0722. The longitudinal polar modes that screen most lie at about 40 meV.", "Electrons, at Γ: the conductivity mass is 0.20, and α uses ⟨√m⟩² = 0.20. Summed over the polar modes, α is 0.60, and with a mean phonon of 39 meV the length √(ħ/2mω) is 22.1 Å. The polaron is bound by 23.8 meV, and its mass is 0.23.", "Holes, at Γ: the conductivity mass is 1.3, and α uses ⟨√m⟩² = 1.2. Summed over the polar modes, α is 1.46, and with a mean phonon of 39 meV the length √(ħ/2mω) is 9.1 Å. The polaron is bound by 58.4 meV, and its mass is 1.7. With the band's anisotropy, the coupling adds to the polaron's mass, to first order, as α = 1.71 would in a round band. By direction and band, the masses run from about 0.26 to 2.0 or more, so one mass stands for them only roughly.", "Each band within 0.12 eV of an edge is calculated out to 0.4 Å⁻¹ from it, and interpolated smoothly between the calculated directions. The conductivity mass is from the carriers' mean squared speed in those bands, by Boltzmann's weights. Their kT is set to two fifths of the phonons' energy, so that a parabolic band's current would be carried at that energy.", "For the coupling and the range of masses, a band is taken as a parabola in each direction, which understates α and the polaron's mass where it flattens further out. Where it doesn't reach the phonons' energy, the parabola is fitted where it comes nearest to that, and is rough. In the coupling, a split-off band counts by its Boltzmann factor at 300 K, or is left out if it's over 0.04 eV away and flat in some direction. A polaron's mass is the conductivity mass times the factor that Feynman's whole solution gives for the ellipsoid that best fits its band.", "The remaining notes are on the crystal's structure and ground state.", "An estimate puts this formula's other structure higher. It rests on a stored DFT result in the DFT code's r²SCAN, shifted by a fit to the scale of the DFT code's r²SCAN+rVV10. Only the shift depends on a structure that a learned potential relaxed."]}, "run_times": {"this_property": ["r²SCAN+rVV10 finite-difference Γ-point phonons with their ground state (8 atoms, 75 k-points): 41 s on 16 vCPUs (Intel Xeon).", "r²SCAN DFPT permittivity and Born charges with their ground state (8 atoms, 75 k-points, 75-point k-mesh for the density and further k-points of its own for the field's response): 12 s on 16 vCPUs (AMD EPYC).", "r²SCAN+rVV10 single point with band energies, 3 runs (8 atoms, 36 k-points): from 9 s (bands at 6 k-points) to 43 s (bands at 169 k-points) on 4 vCPUs, summing to 69 s.", "Together these used 19 vCPU-minutes."]}}